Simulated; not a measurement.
{"material": "amorphous Ba₀.₇Sc₀.₃O₁.₁₅ on GaN", "family": "amorphous insulators on GaN and silicon carbide", "design": {"channel": "GaN", "host": "Ba", "guest": "Sc", "share": 0.3, "nitrogen": 0}, "what": "one periodic stack of amorphous Ba₀.₇Sc₀.₃O₁.₁₅ and GaN(0001), with two interfaces", "formula": "Ba32Ga120Sc14H18N120O62", "method": "Quenched from the melt with the learned potential PET-MAD, and partly relaxed in r²SCAN with the channel's inner planes held. The barriers use this stack's line-up, HSE06 edges for the channel, and dielectric-dependent PBE0 edges for the vibrating glass. The channel is two mirrored halves, whose backs are capped with hydrogen and face each other across a gap.", "check_against_measurements": {"summary": "Barriers for holes were compared with 18 photoemission values from three groups, mostly of simple oxides on GaN. A change of insulator within one group's values was 0.63 eV off, against 1.03 eV for predicting no change, but among the metal oxides alone it was hardly better than predicting no change. Barriers for electrons failed the same check (1.6 eV off, no better than no change), and oxynitrides, the interface's own dipole and the other properties are unchecked.", "properties": {"barrier for holes": {"bar": "missed, with an error in a change of 0.63 eV, where 0.5 was allowed and predicting no change gives 1.03", "least_change_taken_as_resolved": "0.65 eV"}}, "failed": {"barrier for electrons": "an error in a change of 1.63 eV, against a bar of 0.50 and 1.60 for predicting no change"}}, "known_limit": "Against 12 measured cases on GaN and SiC, ten of this method's conduction edges were within about 0.8 eV, as often high as low. MgO's was about 3 eV too low, and that of an oxide of Al and Ti 1.5 eV too high. So a change in the barrier for electrons between insulators was no better than predicting none.", "caveats": ["By our own rule, a cell is partly crystallised if its cations' strongest Bragg peak is over half a perfect crystal's. Glassy ones have 0.15 to 0.4 of it, and some lie between.", "The hybrid's gaps of these glasses can miss those of real films by about 2 eV either way. Silica's is 9.9 eV against a measured 8.9 (Afanas'ev and Stesmans, 2000), and MgO's barriers on GaN are 2.3 eV for holes and 0.1 for electrons, against a measured 1.2 and 2.8 (Supardan and colleagues, 2019)."], "quench_ps": 13.8, "partly_crystallised": false, "strongest_bragg_peak_of_the_cations": 0.226, "barriers_ev": {"electrons": 0.324, "holes": 0.983}, "r2scan_gap_at_one_k_point_ev": 1.757, "largest_force_left_ev_angstrom": 0.142, "structure_from_learned_potential": {"lattice_angstrom": [[9.567, 5.524, 0.0], [-9.567, 5.524, 0.0], [0.0, 0.0, 53.22]], "sites_fractional": [["Ga", 0.0035, 0.506, 0.529], ["Ga", 0.1649, 0.8331, 0.5287], ["Ga", 0.9842, 0.9903, 0.5229], ["Ga", 0.1441, 0.3152, 0.5272], ["Ga", 0.3327, 0.6676, 0.5296], ["Ga", 0.3332, 0.1623, 0.528], ["Ga", 0.4984, 0.4997, 0.5282], ["Ga", 0.6806, 0.8315, 0.5252], ["Ga", 0.528, 0.0024, 0.5293], ["Ga", 0.6701, 0.3395, 0.531], ["Ga", 0.8308, 0.6853, 0.5235], ["Ga", 0.852, 0.1737, 0.5249], ["N", 0.1689, 0.6702, 0.5159], ["N", 0.3448, 0.9975, 0.5178], ["N", 0.1622, 0.1583, 0.5152], ["N", 0.3225, 0.4902, 0.518], ["N", 0.5072, 0.8282, 0.5159], ["N", 0.5003, 0.3317, 0.5165], ["N", 0.6572, 0.6595, 0.5123], ["N", 0.829, 0.0029, 0.5119], ["N", 0.6807, 0.178, 0.5164], ["N", 0.8346, 0.5116, 0.5175], ["N", 0.0063, 0.837, 0.5128], ["N", 0.0024, 0.3466, 0.5129], ["Ga", 0.1668, 0.6668, 0.4793], ["Ga", 0.3351, 0.9991, 0.4799], ["Ga", 0.1675, 0.1667, 0.4783], ["Ga", 0.3318, 0.4991, 0.4798], ["Ga", 0.5002, 0.8325, 0.479], ["Ga", 0.5008, 0.3335, 0.4795], ["Ga", 0.6646, 0.6653, 0.4768], ["Ga", 0.832, 0.0003, 0.4763], ["Ga", 0.6679, 0.1686, 0.4792], ["Ga", 0.8334, 0.5002, 0.4795], ["Ga", 0.002, 0.8335, 0.4769], ["Ga", 0.0008, 0.3358, 0.4773], ["N", 0.0, 0.5, 0.4664], ["N", 0.1667, 0.8333, 0.4664], ["N", 0.0, 0.0, 0.4664], ["N", 0.1667, 0.3333, 0.4664], ["N", 0.3333, 0.6667, 0.4664], ["N", 0.3333, 0.1667, 0.4664], ["N", 0.5, 0.5, 0.4664], ["N", 0.6667, 0.8333, 0.4664], ["N", 0.5, 0.0, 0.4664], ["N", 0.6667, 0.3333, 0.4664], ["N", 0.8333, 0.6667, 0.4664], ["N", 0.8333, 0.1667, 0.4664], ["Ga", 0.0, 0.5, 0.4296], ["Ga", 0.1667, 0.8333, 0.4296], ["Ga", 0.0, 0.0, 0.4296], ["Ga", 0.1667, 0.3333, 0.4296], ["Ga", 0.3333, 0.6667, 0.4296], ["Ga", 0.3333, 0.1667, 0.4296], ["Ga", 0.5, 0.5, 0.4296], ["Ga", 0.6667, 0.8333, 0.4296], ["Ga", 0.5, 0.0, 0.4296], ["Ga", 0.6667, 0.3333, 0.4296], ["Ga", 0.8333, 0.6667, 0.4296], ["Ga", 0.8333, 0.1667, 0.4296], ["N", 0.1667, 0.6667, 0.4176], ["N", 0.3333, 1.0, 0.4176], ["N", 0.1667, 0.1667, 0.4176], ["N", 0.3333, 0.5, 0.4176], ["N", 0.5, 0.8333, 0.4176], ["N", 0.5, 0.3333, 0.4176], ["N", 0.6667, 0.6667, 0.4176], ["N", 0.8333, 1.0, 0.4176], ["N", 0.6667, 0.1667, 0.4176], ["N", 0.8333, 0.5, 0.4176], ["N", 0.0, 0.8333, 0.4176], ["N", 1.0, 0.3333, 0.4176], ["Ga", 0.1667, 0.6667, 0.3808], ["Ga", 0.3333, 1.0, 0.3808], ["Ga", 0.1667, 0.1667, 0.3808], ["Ga", 0.3333, 0.5, 0.3808], ["Ga", 0.5, 0.8333, 0.3808], ["Ga", 0.5, 0.3333, 0.3808], ["Ga", 0.6667, 0.6667, 0.3808], ["Ga", 0.8333, 1.0, 0.3808], ["Ga", 0.6667, 0.1667, 0.3808], ["Ga", 0.8333, 0.5, 0.3808], ["Ga", 0.0, 0.8333, 0.3808], ["Ga", 1.0, 0.3333, 0.3808], ["N", 0.0, 0.5, 0.3688], ["N", 0.1667, 0.8333, 0.3688], ["N", 0.0, 0.0, 0.3688], ["N", 0.1667, 0.3333, 0.3688], ["N", 0.3333, 0.6667, 0.3688], ["N", 0.3333, 0.1667, 0.3688], ["N", 0.5, 0.5, 0.3688], ["N", 0.6667, 0.8333, 0.3688], ["N", 0.5, 0.0, 0.3688], ["N", 0.6667, 0.3333, 0.3688], ["N", 0.8333, 0.6667, 0.3688], ["N", 0.8333, 0.1667, 0.3688], ["Ga", 0.0, 0.5, 0.332], ["Ga", 0.1667, 0.8333, 0.332], ["Ga", 0.0, 0.0, 0.332], ["Ga", 0.1667, 0.3333, 0.332], ["Ga", 0.3333, 0.6667, 0.332], ["Ga", 0.3333, 0.1667, 0.332], ["Ga", 0.5, 0.5, 0.332], ["Ga", 0.6667, 0.8333, 0.332], ["Ga", 0.5, 0.0, 0.332], ["Ga", 0.6667, 0.3333, 0.332], ["Ga", 0.8333, 0.6667, 0.332], ["Ga", 0.8333, 0.1667, 0.332], ["N", 0.1667, 0.6667, 0.32], ["N", 0.3333, 1.0, 0.32], ["N", 0.1667, 0.1667, 0.32], ["N", 0.3333, 0.5, 0.32], ["N", 0.5, 0.8333, 0.32], ["N", 0.5, 0.3333, 0.32], ["N", 0.6667, 0.6667, 0.32], ["N", 0.8333, 1.0, 0.32], ["N", 0.6667, 0.1667, 0.32], ["N", 0.8333, 0.5, 0.32], ["N", 0.0, 0.8333, 0.32], ["N", 1.0, 0.3333, 0.32], ["H", 0.3333, 1.0, 0.3008], ["H", 0.1667, 0.1667, 0.3008], ["H", 0.3333, 0.5, 0.3008], ["H", 0.5, 0.8333, 0.3008], ["H", 0.6667, 0.6667, 0.3008], ["H", 0.6667, 0.1667, 0.3008], ["H", 0.8333, 0.5, 0.3008], ["H", 0.0, 0.8333, 0.3008], ["H", 1.0, 0.3333, 0.3008], ["Ga", 0.0064, 0.5057, 0.9988], ["Ga", 0.1717, 0.8411, 0.9974], ["Ga", 0.9976, 0.9965, 0.9986], ["Ga", 0.1824, 0.3329, 0.0043], ["Ga", 0.3349, 0.6683, 1.0], ["Ga", 0.3322, 0.1819, 0.0054], ["Ga", 0.4814, 0.4837, 0.0032], ["Ga", 0.6649, 0.836, 0.9982], ["Ga", 0.5038, 0.01, 1.0], ["Ga", 0.6628, 0.3326, 0.0009], ["Ga", 0.8301, 0.6641, 0.9982], ["Ga", 0.841, 0.1755, 0.9986], ["N", 0.1706, 0.6739, 0.0111], ["N", 0.3357, 0.0109, 0.0118], ["N", 0.1558, 0.1567, 0.0145], ["N", 0.3328, 0.5082, 0.0151], ["N", 0.5008, 0.8385, 0.0114], ["N", 0.5046, 0.3353, 0.0156], ["N", 0.6575, 0.6615, 0.0095], ["N", 0.832, 0.0006, 0.0109], ["N", 0.6739, 0.1719, 0.012], ["N", 0.8353, 0.5002, 0.0114], ["N", 0.9973, 0.8306, 0.0108], ["N", 0.0116, 0.3391, 0.0113], ["Ga", 0.1671, 0.6677, 0.048], ["Ga", 0.3333, 0.9997, 0.0487], ["Ga", 0.1639, 0.1642, 0.0505], ["Ga", 0.3335, 0.5021, 0.0507], ["Ga", 0.5005, 0.8339, 0.0483], ["Ga", 0.5018, 0.3339, 0.0511], ["Ga", 0.6665, 0.667, 0.0479], ["Ga", 0.8333, 0.0003, 0.0479], ["Ga", 0.6678, 0.1672, 0.0486], ["Ga", 0.834, 0.5005, 0.0482], ["Ga", 0.0002, 0.833, 0.0478], ["Ga", 0.0005, 0.3343, 0.0485], ["N", 0.0, 0.5, 0.0608], ["N", 0.1667, 0.8333, 0.0608], ["N", 0.0, 0.0, 0.0608], ["N", 0.1667, 0.3333, 0.0608], ["N", 0.3333, 0.6667, 0.0608], ["N", 0.3333, 0.1667, 0.0608], ["N", 0.5, 0.5, 0.0608], ["N", 0.6667, 0.8333, 0.0608], ["N", 0.5, 0.0, 0.0608], ["N", 0.6667, 0.3333, 0.0608], ["N", 0.8333, 0.6667, 0.0608], ["N", 0.8333, 0.1667, 0.0608], ["Ga", 0.0, 0.5, 0.0976], ["Ga", 0.1667, 0.8333, 0.0976], ["Ga", 0.0, 0.0, 0.0976], ["Ga", 0.1667, 0.3333, 0.0976], ["Ga", 0.3333, 0.6667, 0.0976], ["Ga", 0.3333, 0.1667, 0.0976], ["Ga", 0.5, 0.5, 0.0976], ["Ga", 0.6667, 0.8333, 0.0976], ["Ga", 0.5, 0.0, 0.0976], ["Ga", 0.6667, 0.3333, 0.0976], ["Ga", 0.8333, 0.6667, 0.0976], ["Ga", 0.8333, 0.1667, 0.0976], ["N", 0.1667, 0.6667, 0.1096], ["N", 0.3333, 1.0, 0.1096], ["N", 0.1667, 0.1667, 0.1096], ["N", 0.3333, 0.5, 0.1096], ["N", 0.5, 0.8333, 0.1096], ["N", 0.5, 0.3333, 0.1096], ["N", 0.6667, 0.6667, 0.1096], ["N", 0.8333, 1.0, 0.1096], ["N", 0.6667, 0.1667, 0.1096], ["N", 0.8333, 0.5, 0.1096], ["N", 0.0, 0.8333, 0.1096], ["N", 1.0, 0.3333, 0.1096], ["Ga", 0.1667, 0.6667, 0.1464], ["Ga", 0.3333, 1.0, 0.1464], ["Ga", 0.1667, 0.1667, 0.1464], ["Ga", 0.3333, 0.5, 0.1464], ["Ga", 0.5, 0.8333, 0.1464], ["Ga", 0.5, 0.3333, 0.1464], ["Ga", 0.6667, 0.6667, 0.1464], ["Ga", 0.8333, 1.0, 0.1464], ["Ga", 0.6667, 0.1667, 0.1464], ["Ga", 0.8333, 0.5, 0.1464], ["Ga", 0.0, 0.8333, 0.1464], ["Ga", 1.0, 0.3333, 0.1464], ["N", 0.0, 0.5, 0.1584], ["N", 0.1667, 0.8333, 0.1584], ["N", 0.0, 0.0, 0.1584], ["N", 0.1667, 0.3333, 0.1584], ["N", 0.3333, 0.6667, 0.1584], ["N", 0.3333, 0.1667, 0.1584], ["N", 0.5, 0.5, 0.1584], ["N", 0.6667, 0.8333, 0.1584], ["N", 0.5, 0.0, 0.1584], ["N", 0.6667, 0.3333, 0.1584], ["N", 0.8333, 0.6667, 0.1584], ["N", 0.8333, 0.1667, 0.1584], ["Ga", 0.0, 0.5, 0.1952], ["Ga", 0.1667, 0.8333, 0.1952], ["Ga", 0.0, 0.0, 0.1952], ["Ga", 0.1667, 0.3333, 0.1952], ["Ga", 0.3333, 0.6667, 0.1952], ["Ga", 0.3333, 0.1667, 0.1952], ["Ga", 0.5, 0.5, 0.1952], ["Ga", 0.6667, 0.8333, 0.1952], ["Ga", 0.5, 0.0, 0.1952], ["Ga", 0.6667, 0.3333, 0.1952], ["Ga", 0.8333, 0.6667, 0.1952], ["Ga", 0.8333, 0.1667, 0.1952], ["N", 0.1667, 0.6667, 0.2072], ["N", 0.3333, 1.0, 0.2072], ["N", 0.1667, 0.1667, 0.2072], ["N", 0.3333, 0.5, 0.2072], ["N", 0.5, 0.8333, 0.2072], ["N", 0.5, 0.3333, 0.2072], ["N", 0.6667, 0.6667, 0.2072], ["N", 0.8333, 1.0, 0.2072], ["N", 0.6667, 0.1667, 0.2072], ["N", 0.8333, 0.5, 0.2072], ["N", 0.0, 0.8333, 0.2072], ["N", 1.0, 0.3333, 0.2072], ["H", 0.3333, 1.0, 0.2264], ["H", 0.1667, 0.1667, 0.2264], ["H", 0.3333, 0.5, 0.2264], ["H", 0.5, 0.8333, 0.2264], ["H", 0.6667, 0.6667, 0.2264], ["H", 0.6667, 0.1667, 0.2264], ["H", 0.8333, 0.5, 0.2264], ["H", 0.0, 0.8333, 0.2264], ["H", 1.0, 0.3333, 0.2264], ["O", 0.3265, 0.2038, 0.7895], ["Ba", 0.0474, 0.9769, 0.7874], ["Ba", 0.1602, 0.4119, 0.9458], ["O", 0.6257, 0.3408, 0.9675], ["O", 0.4529, 0.7531, 0.771], ["O", 0.5952, 0.0059, 0.5617], ["O", 0.5436, 0.3177, 0.8343], ["O", 0.7163, 0.8712, 0.8326], ["Ba", 0.1753, 0.2831, 0.6372], ["Ba", 0.4634, 0.9823, 0.7524], ["O", 0.3946, 0.5019, 0.6162], ["Sc", 0.852, 0.0324, 0.9485], ["O", 0.5401, 0.5436, 0.5613], ["Sc", 0.3237, 0.2759, 0.7559], ["Ba", 0.7102, 0.6284, 0.8334], ["Ba", 0.2573, 0.3525, 0.821], ["O", 0.3904, 0.9526, 0.7035], ["Ba", 0.8821, 0.6178, 0.58], ["O", 0.3477, 0.4095, 0.8628], ["O", 0.8177, 0.4376, 0.855], ["O", 0.9864, 0.337, 0.6233], ["Ba", 0.5431, 0.4944, 0.6555], ["O", 0.5069, 0.0161, 0.9659], ["O", 0.3434, 0.4756, 0.7544], ["Ba", 0.1636, 0.8643, 0.6425], ["O", 0.5753, 0.5127, 0.7907], ["O", 0.3755, 0.3433, 0.9203], ["O", 0.5708, 0.6304, 0.894], ["Sc", 0.5367, 0.6321, 0.7667], ["O", 0.8625, 0.0813, 0.7844], ["Ba", 0.3142, 0.5186, 0.7036], ["O", 0.8463, 0.2433, 0.8226], ["Ba", 0.2583, 0.1072, 0.7012], ["O", 0.1707, 0.4622, 0.9004], ["O", 0.9656, 0.3788, 0.7093], ["O", 0.1928, 0.0797, 0.6195], ["Sc", 0.5336, 0.2897, 0.7988], ["Ba", 0.3726, 0.1404, 0.9466], ["O", 0.3074, 0.1561, 0.562], ["O", 0.6269, 0.1164, 0.8685], ["O", 0.3611, 0.6467, 0.966], ["O", 0.049, 0.1043, 0.8283], ["Ba", 0.5436, 0.7311, 0.5869], ["Ba", 0.5557, 0.3905, 0.8856], ["O", 0.9998, 0.5045, 0.9642], ["Ba", 0.4681, 0.3434, 0.589], ["O", 0.2281, 0.6679, 0.6778], ["Ba", 0.5603, 0.569, 0.9418], ["Ba", 0.9365, 0.1687, 0.7375], ["Sc", 0.2098, 0.7775, 0.7047], ["O", 0.3317, 0.3374, 0.9801], ["O", 0.7854, 0.4649, 0.9171], ["Sc", 0.6845, 0.2483, 0.8411], ["Ba", 0.8979, 0.3537, 0.8933], ["O", 0.8255, 0.8306, 0.549], ["Ba", 0.068, 0.0245, 0.5797], ["Ba", 0.1796, 0.575, 0.6013], ["O", 0.7131, 0.6985, 0.7507], ["Ba", 0.989, 0.5244, 0.8168], ["O", 0.748, 0.3942, 0.7884], ["Ba", 0.4787, 0.8406, 0.6634], ["Ba", 0.6698, 0.3014, 0.7122], ["O", 0.0057, 0.0127, 0.964], ["Ba", 0.6792, 0.897, 0.8844], ["Sc", 0.4797, 0.8436, 0.9513], ["O", 0.9892, 0.1908, 0.5517], ["O", 0.3915, 0.7258, 0.8621], ["Sc", 0.7749, 0.5768, 0.7716], ["O", 0.1906, 0.674, 0.7389], ["O", 0.1439, 0.1297, 0.7431], ["O", 0.9049, 0.7013, 0.7976], ["O", 0.8376, 0.5391, 0.7381], ["O", 0.0289, 0.4174, 0.7668], ["O", 0.8728, 0.199, 0.9645], ["Ba", 0.8057, 0.7007, 0.7052], ["O", 0.3417, 0.6988, 0.5633], ["O", 0.9965, 0.4852, 0.5633], ["Sc", 0.3643, 0.5656, 0.8832], ["O", 0.995, 0.6519, 0.621], ["O", 0.4838, 0.8525, 0.9158], ["O", 0.6778, 0.347, 0.5658], ["O", 0.7099, 0.1611, 0.7487], ["Sc", 0.2443, 0.5791, 0.7695], ["Ba", 0.0228, 0.826, 0.9336], ["O", 0.1968, 0.8736, 0.9642], ["O", 0.3105, 0.3295, 0.6785], ["Sc", 0.9939, 0.503, 0.7371], ["O", 0.6683, 0.8553, 0.9624], ["O", 0.3674, 0.8343, 0.6224], ["O", 0.2403, 0.5824, 0.8055], ["O", 0.897, 0.0695, 0.9128], ["O", 0.7397, 0.4831, 0.6784], ["O", 0.1171, 0.8279, 0.5622], ["Sc", 0.7694, 0.2178, 0.7844], ["Ba", 0.3665, 0.952, 0.5821], ["O", 0.8157, 0.6463, 0.9636], ["Ba", 0.9554, 0.4821, 0.6596], ["Ba", 0.3712, 0.9269, 0.8843], ["Ba", 0.8314, 0.2459, 0.5838], ["O", 0.2268, 0.0117, 0.9063], ["O", 0.5731, 0.1218, 0.8001], ["Sc", 0.8114, 0.468, 0.9527], ["Sc", 0.8612, 0.0669, 0.8216], ["Ba", 0.1608, 0.1885, 0.8911], ["Ba", 0.4703, 0.8286, 0.82], ["O", 0.5525, 0.6754, 0.6824], ["O", 0.4486, 0.2429, 0.7357], ["O", 0.0762, 0.8331, 0.6929]]}, "structure_after_r2scan": {"lattice_angstrom": [[9.567, 5.524, 0.0], [-9.567, 5.524, 0.0], [0.0, 0.0, 53.22]], "sites_fractional": [["Ga", 0.0033, 0.5013, 0.5288], ["Ga", 0.1609, 0.8292, 0.528], ["Ga", 0.9951, 0.0073, 0.5214], ["Ga", 0.1466, 0.3171, 0.5263], ["Ga", 0.3302, 0.6652, 0.5294], ["Ga", 0.3333, 0.159, 0.5281], ["Ga", 0.4945, 0.4979, 0.5283], ["Ga", 0.6792, 0.8268, 0.5253], ["Ga", 0.5209, 0.9991, 0.53], ["Ga", 0.6719, 0.3395, 0.5308], ["Ga", 0.8281, 0.6863, 0.5257], ["Ga", 0.8508, 0.1705, 0.524], ["N", 0.1667, 0.6674, 0.5155], ["N", 0.3417, 0.9937, 0.5174], ["N", 0.171, 0.1656, 0.5139], ["N", 0.3214, 0.4909, 0.5172], ["N", 0.5068, 0.8274, 0.5164], ["N", 0.5002, 0.3302, 0.517], ["N", 0.6553, 0.6551, 0.5123], ["N", 0.8274, 0.9978, 0.5119], ["N", 0.6783, 0.1738, 0.5169], ["N", 0.8364, 0.5133, 0.5178], ["N", 0.0019, 0.8413, 0.5139], ["N", 0.001, 0.3425, 0.5124], ["Ga", 0.1667, 0.6662, 0.4791], ["Ga", 0.3349, 0.9987, 0.4798], ["Ga", 0.1693, 0.1682, 0.4775], ["Ga", 0.3319, 0.4994, 0.4796], ["Ga", 0.5003, 0.8324, 0.4793], ["Ga", 0.5007, 0.3335, 0.4797], ["Ga", 0.6649, 0.6647, 0.477], ["Ga", 0.8313, 0.9994, 0.4761], ["Ga", 0.6673, 0.168, 0.4794], ["Ga", 0.8337, 0.5013, 0.4799], ["Ga", 0.0008, 0.8331, 0.4775], ["Ga", 0.0008, 0.3357, 0.477], ["N", 0.0, 0.5, 0.4664], ["N", 0.1667, 0.8333, 0.4664], ["N", 0.0, 0.0, 0.4664], ["N", 0.1667, 0.3333, 0.4664], ["N", 0.3333, 0.6667, 0.4664], ["N", 0.3333, 0.1667, 0.4664], ["N", 0.5, 0.5, 0.4664], ["N", 0.6667, 0.8333, 0.4664], ["N", 0.5, 0.0, 0.4664], ["N", 0.6667, 0.3333, 0.4664], ["N", 0.8333, 0.6667, 0.4664], ["N", 0.8333, 0.1667, 0.4664], ["Ga", 0.0, 0.5, 0.4296], ["Ga", 0.1667, 0.8333, 0.4296], ["Ga", 0.0, 0.0, 0.4296], ["Ga", 0.1667, 0.3333, 0.4296], ["Ga", 0.3333, 0.6667, 0.4296], ["Ga", 0.3333, 0.1667, 0.4296], ["Ga", 0.5, 0.5, 0.4296], ["Ga", 0.6667, 0.8333, 0.4296], ["Ga", 0.5, 0.0, 0.4296], ["Ga", 0.6667, 0.3333, 0.4296], ["Ga", 0.8333, 0.6667, 0.4296], ["Ga", 0.8333, 0.1667, 0.4296], ["N", 0.1667, 0.6667, 0.4176], ["N", 0.3333, 1.0, 0.4176], ["N", 0.1667, 0.1667, 0.4176], ["N", 0.3333, 0.5, 0.4176], ["N", 0.5, 0.8333, 0.4176], ["N", 0.5, 0.3333, 0.4176], ["N", 0.6667, 0.6667, 0.4176], ["N", 0.8333, 1.0, 0.4176], ["N", 0.6667, 0.1667, 0.4176], ["N", 0.8333, 0.5, 0.4176], ["N", 0.0, 0.8333, 0.4176], ["N", 1.0, 0.3333, 0.4176], ["Ga", 0.1667, 0.6667, 0.3808], ["Ga", 0.3333, 1.0, 0.3808], ["Ga", 0.1667, 0.1667, 0.3808], ["Ga", 0.3333, 0.5, 0.3808], ["Ga", 0.5, 0.8333, 0.3808], ["Ga", 0.5, 0.3333, 0.3808], ["Ga", 0.6667, 0.6667, 0.3808], ["Ga", 0.8333, 1.0, 0.3808], ["Ga", 0.6667, 0.1667, 0.3808], ["Ga", 0.8333, 0.5, 0.3808], ["Ga", 0.0, 0.8333, 0.3808], ["Ga", 1.0, 0.3333, 0.3808], ["N", 0.0, 0.5, 0.3688], ["N", 0.1667, 0.8333, 0.3688], ["N", 0.0, 0.0, 0.3688], ["N", 0.1667, 0.3333, 0.3688], ["N", 0.3333, 0.6667, 0.3688], ["N", 0.3333, 0.1667, 0.3688], ["N", 0.5, 0.5, 0.3688], ["N", 0.6667, 0.8333, 0.3688], ["N", 0.5, 0.0, 0.3688], ["N", 0.6667, 0.3333, 0.3688], ["N", 0.8333, 0.6667, 0.3688], ["N", 0.8333, 0.1667, 0.3688], ["Ga", 0.0, 0.5, 0.332], ["Ga", 0.1667, 0.8333, 0.332], ["Ga", 0.0, 0.0, 0.332], ["Ga", 0.1667, 0.3333, 0.332], ["Ga", 0.3333, 0.6667, 0.332], ["Ga", 0.3333, 0.1667, 0.332], ["Ga", 0.5, 0.5, 0.332], ["Ga", 0.6667, 0.8333, 0.332], ["Ga", 0.5, 0.0, 0.332], ["Ga", 0.6667, 0.3333, 0.332], ["Ga", 0.8333, 0.6667, 0.332], ["Ga", 0.8333, 0.1667, 0.332], ["N", 0.1667, 0.6667, 0.32], ["N", 0.3333, 1.0, 0.32], ["N", 0.1667, 0.1667, 0.32], ["N", 0.3333, 0.5, 0.32], ["N", 0.5, 0.8333, 0.32], ["N", 0.5, 0.3333, 0.32], ["N", 0.6667, 0.6667, 0.32], ["N", 0.8333, 1.0, 0.32], ["N", 0.6667, 0.1667, 0.32], ["N", 0.8333, 0.5, 0.32], ["N", 0.0, 0.8333, 0.32], ["N", 1.0, 0.3333, 0.32], ["H", 0.3333, 1.0, 0.3008], ["H", 0.1667, 0.1667, 0.3008], ["H", 0.3333, 0.5, 0.3008], ["H", 0.5, 0.8333, 0.3008], ["H", 0.6667, 0.6667, 0.3008], ["H", 0.6667, 0.1667, 0.3008], ["H", 0.8333, 0.5, 0.3008], ["H", 0.0, 0.8333, 0.3008], ["H", 1.0, 0.3333, 0.3008], ["Ga", 0.0033, 0.5042, 0.9989], ["Ga", 0.1705, 0.8378, 0.9975], ["Ga", 0.9966, 0.9939, 0.9985], ["Ga", 0.1819, 0.3321, 0.0037], ["Ga", 0.333, 0.6658, 0.9999], ["Ga", 0.3317, 0.1814, 0.0045], ["Ga", 0.481, 0.4835, 0.0033], ["Ga", 0.6632, 0.8337, 0.9982], ["Ga", 0.5038, 0.0076, 0.9999], ["Ga", 0.6613, 0.3301, 0.0008], ["Ga", 0.8276, 0.6614, 0.9978], ["Ga", 0.8405, 0.1729, 0.9982], ["N", 0.1689, 0.671, 0.0113], ["N", 0.3354, 0.0101, 0.0114], ["N", 0.1556, 0.156, 0.0141], ["N", 0.3318, 0.5063, 0.0152], ["N", 0.4992, 0.8358, 0.0115], ["N", 0.5032, 0.3341, 0.0154], ["N", 0.6571, 0.6606, 0.0097], ["N", 0.8313, 0.9987, 0.0108], ["N", 0.6738, 0.1702, 0.012], ["N", 0.8328, 0.4984, 0.0115], ["N", 0.9962, 0.8278, 0.0107], ["N", 0.0105, 0.3378, 0.011], ["Ga", 0.1669, 0.6674, 0.048], ["Ga", 0.3333, 0.0001, 0.0484], ["Ga", 0.1639, 0.1641, 0.0502], ["Ga", 0.3332, 0.5019, 0.0506], ["Ga", 0.5002, 0.8334, 0.0482], ["Ga", 0.5015, 0.3336, 0.0509], ["Ga", 0.6664, 0.6669, 0.0478], ["Ga", 0.8331, 0.0001, 0.0478], ["Ga", 0.668, 0.167, 0.0484], ["Ga", 0.8336, 0.5003, 0.0481], ["Ga", 0.9998, 0.8325, 0.0476], ["Ga", 0.0006, 0.3342, 0.0482], ["N", 0.0, 0.5, 0.0608], ["N", 0.1667, 0.8333, 0.0608], ["N", 0.0, 0.0, 0.0608], ["N", 0.1667, 0.3333, 0.0608], ["N", 0.3333, 0.6667, 0.0608], ["N", 0.3333, 0.1667, 0.0608], ["N", 0.5, 0.5, 0.0608], ["N", 0.6667, 0.8333, 0.0608], ["N", 0.5, 0.0, 0.0608], ["N", 0.6667, 0.3333, 0.0608], ["N", 0.8333, 0.6667, 0.0608], ["N", 0.8333, 0.1667, 0.0608], ["Ga", 0.0, 0.5, 0.0976], ["Ga", 0.1667, 0.8333, 0.0976], ["Ga", 0.0, 0.0, 0.0976], ["Ga", 0.1667, 0.3333, 0.0976], ["Ga", 0.3333, 0.6667, 0.0976], ["Ga", 0.3333, 0.1667, 0.0976], ["Ga", 0.5, 0.5, 0.0976], ["Ga", 0.6667, 0.8333, 0.0976], ["Ga", 0.5, 0.0, 0.0976], ["Ga", 0.6667, 0.3333, 0.0976], ["Ga", 0.8333, 0.6667, 0.0976], ["Ga", 0.8333, 0.1667, 0.0976], ["N", 0.1667, 0.6667, 0.1096], ["N", 0.3333, 1.0, 0.1096], ["N", 0.1667, 0.1667, 0.1096], ["N", 0.3333, 0.5, 0.1096], ["N", 0.5, 0.8333, 0.1096], ["N", 0.5, 0.3333, 0.1096], ["N", 0.6667, 0.6667, 0.1096], ["N", 0.8333, 1.0, 0.1096], ["N", 0.6667, 0.1667, 0.1096], ["N", 0.8333, 0.5, 0.1096], ["N", 0.0, 0.8333, 0.1096], ["N", 1.0, 0.3333, 0.1096], ["Ga", 0.1667, 0.6667, 0.1464], ["Ga", 0.3333, 1.0, 0.1464], ["Ga", 0.1667, 0.1667, 0.1464], ["Ga", 0.3333, 0.5, 0.1464], ["Ga", 0.5, 0.8333, 0.1464], ["Ga", 0.5, 0.3333, 0.1464], ["Ga", 0.6667, 0.6667, 0.1464], ["Ga", 0.8333, 1.0, 0.1464], ["Ga", 0.6667, 0.1667, 0.1464], ["Ga", 0.8333, 0.5, 0.1464], ["Ga", 0.0, 0.8333, 0.1464], ["Ga", 1.0, 0.3333, 0.1464], ["N", 0.0, 0.5, 0.1584], ["N", 0.1667, 0.8333, 0.1584], ["N", 0.0, 0.0, 0.1584], ["N", 0.1667, 0.3333, 0.1584], ["N", 0.3333, 0.6667, 0.1584], ["N", 0.3333, 0.1667, 0.1584], ["N", 0.5, 0.5, 0.1584], ["N", 0.6667, 0.8333, 0.1584], ["N", 0.5, 0.0, 0.1584], ["N", 0.6667, 0.3333, 0.1584], ["N", 0.8333, 0.6667, 0.1584], ["N", 0.8333, 0.1667, 0.1584], ["Ga", 0.0, 0.5, 0.1952], ["Ga", 0.1667, 0.8333, 0.1952], ["Ga", 0.0, 0.0, 0.1952], ["Ga", 0.1667, 0.3333, 0.1952], ["Ga", 0.3333, 0.6667, 0.1952], ["Ga", 0.3333, 0.1667, 0.1952], ["Ga", 0.5, 0.5, 0.1952], ["Ga", 0.6667, 0.8333, 0.1952], ["Ga", 0.5, 0.0, 0.1952], ["Ga", 0.6667, 0.3333, 0.1952], ["Ga", 0.8333, 0.6667, 0.1952], ["Ga", 0.8333, 0.1667, 0.1952], ["N", 0.1667, 0.6667, 0.2072], ["N", 0.3333, 1.0, 0.2072], ["N", 0.1667, 0.1667, 0.2072], ["N", 0.3333, 0.5, 0.2072], ["N", 0.5, 0.8333, 0.2072], ["N", 0.5, 0.3333, 0.2072], ["N", 0.6667, 0.6667, 0.2072], ["N", 0.8333, 1.0, 0.2072], ["N", 0.6667, 0.1667, 0.2072], ["N", 0.8333, 0.5, 0.2072], ["N", 0.0, 0.8333, 0.2072], ["N", 1.0, 0.3333, 0.2072], ["H", 0.3333, 1.0, 0.2264], ["H", 0.1667, 0.1667, 0.2264], ["H", 0.3333, 0.5, 0.2264], ["H", 0.5, 0.8333, 0.2264], ["H", 0.6667, 0.6667, 0.2264], ["H", 0.6667, 0.1667, 0.2264], ["H", 0.8333, 0.5, 0.2264], ["H", 0.0, 0.8333, 0.2264], ["H", 1.0, 0.3333, 0.2264], ["O", 0.3259, 0.1485, 0.7871], ["Ba", 0.0488, 0.9286, 0.7876], ["Ba", 0.1444, 0.4088, 0.9459], ["O", 0.6222, 0.3305, 0.9673], ["O", 0.4436, 0.6914, 0.7669], ["O", 0.5753, 0.9956, 0.563], ["O", 0.5396, 0.2861, 0.8308], ["O", 0.7165, 0.8294, 0.8339], ["Ba", 0.1264, 0.1783, 0.638], ["Ba", 0.4601, 0.9365, 0.7533], ["O", 0.3312, 0.3947, 0.6193], ["Sc", 0.8477, 0.0202, 0.9484], ["O", 0.5099, 0.5323, 0.562], ["Sc", 0.3145, 0.2148, 0.7538], ["Ba", 0.7208, 0.5751, 0.8295], ["Ba", 0.2681, 0.3016, 0.8202], ["O", 0.3678, 0.8704, 0.7047], ["Ba", 0.8932, 0.5934, 0.5817], ["O", 0.3405, 0.3858, 0.8624], ["O", 0.8148, 0.4125, 0.8512], ["O", 0.9444, 0.2409, 0.623], ["Ba", 0.4995, 0.4065, 0.6558], ["O", 0.5105, 0.0103, 0.966], ["O", 0.336, 0.4134, 0.7512], ["Ba", 0.1504, 0.783, 0.6439], ["O", 0.5774, 0.463, 0.7849], ["O", 0.378, 0.3181, 0.9192], ["O", 0.5441, 0.6091, 0.8961], ["Sc", 0.5333, 0.5772, 0.7607], ["O", 0.8504, 0.0243, 0.7845], ["Ba", 0.2553, 0.418, 0.7025], ["O", 0.8446, 0.1977, 0.823], ["Ba", 0.2341, 0.025, 0.7018], ["O", 0.1585, 0.4356, 0.8998], ["O", 0.9585, 0.2854, 0.7094], ["O", 0.146, 0.974, 0.6185], ["Sc", 0.5361, 0.2452, 0.7956], ["Ba", 0.3723, 0.1215, 0.9457], ["O", 0.2974, 0.1371, 0.5619], ["O", 0.63, 0.1076, 0.8694], ["O", 0.354, 0.6408, 0.9659], ["O", 0.0504, 0.0588, 0.827], ["Ba", 0.5516, 0.7527, 0.584], ["Ba", 0.5506, 0.3791, 0.8849], ["O", 0.9914, 0.5013, 0.9644], ["Ba", 0.4641, 0.3324, 0.5873], ["O", 0.2032, 0.5944, 0.6771], ["Ba", 0.5391, 0.545, 0.9425], ["Ba", 0.8915, 0.0515, 0.7364], ["Sc", 0.1846, 0.6963, 0.7054], ["O", 0.3314, 0.3385, 0.9793], ["O", 0.7814, 0.4518, 0.9158], ["Sc", 0.682, 0.2169, 0.8389], ["Ba", 0.8775, 0.3208, 0.8922], ["O", 0.7974, 0.8079, 0.5519], ["Ba", 0.0515, 0.9957, 0.5783], ["Ba", 0.1882, 0.5122, 0.6002], ["O", 0.7195, 0.6534, 0.7467], ["Ba", 0.9988, 0.4778, 0.8152], ["O", 0.752, 0.3512, 0.7874], ["Ba", 0.4591, 0.7624, 0.6657], ["Ba", 0.6517, 0.2295, 0.71], ["O", 0.0016, 0.0007, 0.9638], ["Ba", 0.6677, 0.8719, 0.8844], ["Sc", 0.4758, 0.8366, 0.9508], ["O", 0.9908, 0.1756, 0.5496], ["O", 0.38, 0.7068, 0.8609], ["Sc", 0.7776, 0.5276, 0.7682], ["O", 0.1585, 0.5748, 0.7368], ["O", 0.1297, 0.0695, 0.7425], ["O", 0.9111, 0.6536, 0.794], ["O", 0.8243, 0.4651, 0.7348], ["O", 0.0087, 0.3465, 0.7702], ["O", 0.8754, 0.1915, 0.9642], ["Ba", 0.7859, 0.6215, 0.7014], ["O", 0.3324, 0.6879, 0.5633], ["O", 0.9989, 0.4627, 0.5623], ["Sc", 0.3478, 0.5423, 0.8817], ["O", 0.9998, 0.5714, 0.6206], ["O", 0.4787, 0.8544, 0.9154], ["O", 0.6835, 0.3482, 0.5653], ["O", 0.7123, 0.1182, 0.7481], ["Sc", 0.2368, 0.5123, 0.7676], ["Ba", 0.0207, 0.81, 0.9338], ["O", 0.1976, 0.8613, 0.9642], ["O", 0.2733, 0.2354, 0.6776], ["Sc", 0.9639, 0.4017, 0.7377], ["O", 0.6638, 0.8481, 0.9625], ["O", 0.3764, 0.7763, 0.6211], ["O", 0.2472, 0.5247, 0.8036], ["O", 0.8874, 0.0511, 0.9125], ["O", 0.7144, 0.3999, 0.6745], ["O", 0.1053, 0.8085, 0.5611], ["Sc", 0.7817, 0.1773, 0.7839], ["Ba", 0.3371, 0.9151, 0.5851], ["O", 0.8061, 0.6369, 0.9633], ["Ba", 0.9337, 0.3975, 0.6577], ["Ba", 0.3679, 0.9171, 0.8817], ["Ba", 0.8171, 0.22, 0.5827], ["O", 0.2192, 0.9891, 0.9058], ["O", 0.5767, 0.0817, 0.7996], ["Sc", 0.8036, 0.4601, 0.9518], ["Sc", 0.8607, 0.0214, 0.8218], ["Ba", 0.1554, 0.172, 0.8926], ["Ba", 0.473, 0.7712, 0.8179], ["O", 0.5249, 0.5928, 0.683], ["O", 0.4341, 0.1668, 0.7347], ["O", 0.0564, 0.7581, 0.6925]]}, "definitions": "The barrier for holes is the channel's valence edge less the insulator's, and that for electrons is the insulator's conduction edge less the channel's. By our own rule, the glass's valence edge passes over one filled level for every 20 anions, which in oxides usually puts it 0.2 to 0.7 eV under the highest, and with nitrogen can put it further. Its conduction edge passes over up to as many empty levels that are spread over fewer than ten atoms.", "run_times": ["r²SCAN and HSE06 on the channel's crystal (4 atoms): 11 s on 16 vCPUs (Intel Xeon).", "melt, quench and vibrations of the glass with PET-MAD, 6 runs (99 atoms): 1,649 to 1,700 s each on 4 vCPUs (AMD EPYC).", "r²SCAN relaxation of the glass in the DFT code, 6 runs (99 atoms): 242 to 866 s each on 16 vCPUs (AMD EPYC).", "levels of the glass in the DFT code, once with HSE06 and twice with dielectric-dependent PBE0, 6 runs (99 atoms): 362 to 1,234 s each on 16 vCPUs (AMD EPYC, Intel Xeon).", "melt and quench of the insulator on the channel with PET-MAD, 10 runs (276 atoms): 623 to 1,453 s each on 16 vCPUs (AMD EPYC, Intel Xeon).", "r²SCAN relaxation of the stack in the DFT code, 10 runs (366 atoms): 510 to 2,183 s each on 16 vCPUs (AMD EPYC, Intel Xeon)."]}